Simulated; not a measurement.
{"formula": "BP0.892As0.108", "space_group": "F-43m", "property": "random alloy", "of": {"alloy": "BP1-xAsx", "x": 0.108}, "method": {"name": "r²SCAN on a special quasirandom cell of 130 atoms, at 0 K and without the entropy of mixing; the gap is HSE06's without spin–orbit coupling, self-consistent on one k-point, plus what a dense mesh adds in the end members, and with degenerate band edges averaged", "program": "The DFT code, and icet 4.0 for the arrangement", "known_error": "In our tests on 14 alloys of tetrahedral semiconductors, the gap (with spin–orbit coupling, where that was calculated) was on average 0.2 eV narrower than the measured one (mostly at low temperature); outside the nitrides the bowing was on average 0.1 eV off, and usually too small; and six alloys' interaction parameters lay on average 0.03 eV from those fitted to phase diagrams, usually above."}, "notes": ["The distances are means over each shared site's 4 nearest atoms.", "Our list of phases has no other structure of this formula, so none was compared.", "Coordinates of k are in the reciprocal axes of the conventional cell."], "values": {"band_gap_eV": 1.94, "band_gap_with_spin_orbit_eV": 1.92, "gap_type": "indirect", "valence_top_at": "Γ", "conduction_bottom_at": "near k = (0.83, 0, 0)", "bowing_at_this_x_eV": 0.1, "end_members_gaps_in_this_structure_eV": {"BP": 1.96, "BAs": 1.84}, "mixing_energy_meV_per_atom": 4.5, "interaction_parameter_eV_per_shared_site": 0.094, "formation_energy_eV_per_atom": -0.439, "density_g_per_cm3": 3.25, "volume_Å3_per_atom": 11.87, "volume_above_vegards_law_percent": -0.1, "mean_nearest_neighbour_distances_Å": {"B–P": 1.97, "B–As": 2.04}}, "structure": {"cell": {"a": 4.563}, "sites": [["B", "4a", 0, 0, 0], [{"P": 0.892, "As": 0.108}, "4c", 0.25, 0.25, 0.25]], "relaxed_in": "r²SCAN", "starting_structure": "one between the relaxed BP and BAs, both begun in the structure of BP, which is a measured one from the Crystallography Open Database"}, "ground_state": {"method": "r²SCAN", "program": "dft", "energy_above_hull_meV_per_atom": 8}, "notes_on_the_results": {"notes": ["The gap with spin–orbit coupling is HSE06's, less the 0.02 eV that the coupling takes from r²SCAN's gap in this cell.", "Among measured and predicted phases the hull is of BP (F-43m), B6P (R-3m) and As, and lies 3 meV per atom below the end members in this structure, from which the mixing energy is taken.", "The structure is the supercell's average, in BP's symmetry, and the atoms lie up to 0.10 Å from its sites. A learned potential took the relaxation's first steps, and DFT finished it.", "The formation energy is relative to α-rhombohedral B, black P (measured enthalpies start from red P or else from white P, which lies higher) and black As (not its usual form)."]}, "run_times": {"this_property": ["r²SCAN single point, 6 runs (2 atoms): from 1 s (12×12×12 k-mesh) to 6 s (520 k-points) on 4 vCPUs, summing to 18 s.", "r²SCAN relaxation, 2 runs (2 atoms, 7×7×7 k-mesh): 1 s (3 steps) and 2 s (4 steps) on 4 vCPUs.", "r²SCAN relaxation (130 atoms, 2×2×2 k-mesh, 4 steps): 3.4 min on 16 vCPUs (AMD EPYC).", "r²SCAN single point with band energies, 6 runs (2 atoms): from 1 s (7×7×7 k-mesh, bands at 97 k-points) to 3 s (65 k-points, bands at 3 k-points) on 4 vCPUs, summing to 12 s.", "r²SCAN single point with band energies (130 atoms, 1 k-point, bands at 16 k-points): 3.7 min on 16 vCPUs (AMD EPYC).", "The learned potential PET-MAD, first guess at the structure, which DFT may not use (2 atoms): 10 s on 4 vCPUs (Intel Xeon).", "The learned potential PET-MAD, relaxations of the shaken end members, with the choice of their supercell (130 atoms): 46 s on 4 vCPUs (Intel Xeon).", "HSE06 single point with band energies, 4 runs (2 atoms, bands at 3 k-points): from 4 s (65 k-points) to 7 s (8×8×8 k-mesh) on 16 vCPUs (AMD EPYC), summing to 23 s.", "icet and the learned potential PET-MAD, search for a special quasirandom structure, and its relaxation to start DFT from (130 atoms): 27 s on 4 vCPUs (Intel Xeon).", "r²SCAN+SOC single point with band energies, 2 runs (2 atoms, 65 k-points, bands at 3 k-points): 5 to 11 s each on 4 vCPUs (Intel Xeon).", "r²SCAN+SOC single point with band energies (130 atoms, 1 k-point, bands at 2 k-points): 9.8 min on 16 vCPUs (AMD EPYC).", "HSE06 single point with unfolded bands (130 atoms, 1 k-point, bands at 3 k-points): 7.0 min on 16 vCPUs (AMD EPYC).", "Together these used 6.6 vCPU-hours.", "Its runs, timed or not, include those on its pure end members."]}}